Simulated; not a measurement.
{"formula": "Pd2PbBi", "space_group": "Cm", "property": "surface energy and work function", "of": {"face": "(1 1 -1)", "terminations": ["Pb, with Pd at 0.18 Å beneath it as cut", "PdBi, with Pd at 0.18 Å beneath it as cut"]}, "method": {"name": "r²SCAN on a slab", "program": "dft", "known_error": "In our r²SCAN tests, work functions were 0.2 eV too low on average and up to 0.7 (37 faces of 16 crystals), and five elements' mean surface energies within 21% of measurement; compounds' are untested."}, "notes": ["The surface stress is rough: in our test on one face of a metal, it went from 0.8 to 1.9 N/m with the mesh and the thickness.", "The cut breaks 10.3 Pd–Bi (2.87 to 2.97 Å), 10.3 Pd–Pb (2.90 to 2.92 Å) and 5.2 Pd–Pd (2.85 to 2.99 Å) bonds per nm², besides 5.2 Pb–Bi (3.58 Å) contacts, for the two new faces together.", "The slab's two sides differ, so its energy and stress are their means, and any pair of numbers is in the order of the terminations.", "The slab is bare and stoichiometric. A learned potential (PET-OMat) chose its cut and starting positions, from which r²SCAN relaxed it, with its middle held. A reconstruction may have been missed, and no other thickness was tried.", "The values leave out spin–orbit coupling."], "caution": "The crystal's structure or ground state is in some doubt; see the notes after the results.", "values": {"mean_surface_energy_J_per_m2": 0.72, "work_function_eV": [4.26, 4.29], "mean_tensile_surface_stress_averaged_over_directions_N_per_m": 0.9, "outer_atoms_move_out_from_slab_middle_A": [{"Pb": -0.04}, {"Pd": -0.36, "Bi": -0.08}]}, "structure": {"cell": {"a": 7.271, "b": 8.727, "c": 5.625, "beta": 108.38}, "sites": [["Pd", "2a", 0, 0, 0], ["Pd", "2a", 0.4081, 0, 0.9884], ["Pd", "4b", 0.0466, 0.2566, 0.3382], ["Pb", "2a", 0.3189, 0, 0.4573], ["Pb", "2a", 0.8335, 0, 0.455], ["Bi", "4b", 0.1814, 0.2751, 0.8926]], "relaxed_in": "r²SCAN", "starting_structure": "a calculated one from the Materials Project", "slab": {"atoms": 24, "thickness_A": 13.1, "surface_cell": {"a": 5.68, "b": 7.14, "gamma": 107.6}}}, "ground_state": {"method": "r²SCAN", "program": "dft", "energy_above_hull_meV_per_atom": 15, "magnetic_order": "none"}, "notes_on_the_results": {"notes": ["Another cut of this face gives 0.68 J/m², as the mean of its two sides.", "The remaining notes are on the crystal's structure and ground state.", "The crystal lies 15 meV per atom above another structure of this formula, one built by analogy with a form of Pd₂SnBi, in space group Pmmn."]}, "run_times": {"this_property": ["The learned potential PET-OMat, first guess at the structure, which DFT may not use (8 atoms): 9 s on 4 vCPUs (AMD EPYC).", "The learned potential PET-OMat, screening and relaxations of candidate slabs, 3 runs (at most 112 atoms): from 64 s (1 face) to 4.3 min (13 faces) on 16 vCPUs (AMD EPYC), summing to 6.5 min.", "r²SCAN relaxation in a fixed cell (24 atoms, 49 k-points, cell with vacuum, 4 steps): 2.8 min on 4 vCPUs (Intel Xeon 6975P-C).", "r²SCAN relaxation in a fixed cell, 4 runs (24 atoms, cell with vacuum, 5 steps): from 55 s to 81 s (both of those: 49 k-points) on 16 vCPUs (AMD EPYC), summing to 4.6 min.", "r²SCAN single point, 4 runs (24 atoms, cell with vacuum): from 52 s to 1.7 min (both of those: 100 k-points) on 16 vCPUs (AMD EPYC), summing to 5.1 min.", "r²SCAN single point, 3 runs (8 atoms): from 1.9 min (1,300 k-points) to 4.1 min (1,200 k-points) on 4 vCPUs (Intel Xeon 6975P-C), summing to 9.4 min.", "r²SCAN single point (24 atoms, 100 k-points, cell with vacuum): 6 s on one H100 GPU.", "Together these used 5.2 vCPU-hours and 6 s of an H100.", "These runs were for 5 cuts of its faces together."]}}